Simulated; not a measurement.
{"formula": "Ru2Si", "space_group": "C2/m", "property": "surface energy and work function", "of": {"face": "(1 0 0)", "termination": "Ru, with Si at 1.14 Å beneath it as cut"}, "method": {"name": "r²SCAN on a slab", "program": "dft", "known_error": "In our r²SCAN tests, work functions were 0.2 eV too low on average and up to 0.7 (37 faces of 16 crystals), and five elements' mean surface energies within 21% of measurement; compounds' are untested."}, "notes": ["The surface stress is rough: in our test on one face of a metal, it went from 0.8 to 1.9 N/m with the mesh and the thickness.", "The cut breaks 37.6 Ru–Ru (2.77 to 2.96 Å) and 25.1 Ru–Si (2.56 Å) bonds per nm², for the two new faces together.", "The slab is bare and stoichiometric. A learned potential (PET-OMat) chose its cut and starting positions, from which r²SCAN relaxed it. A reconstruction may have been missed, and no other thickness was tried."], "caution": "The crystal's structure or ground state is in some doubt; see the notes after the results.", "values": {"surface_energy_J_per_m2": 2.83, "work_function_eV": 4.09, "tensile_surface_stress_averaged_over_directions_N_per_m": 3.1, "outer_atoms_move_out_from_slab_middle_A": {"Ru": -0.15}}, "structure": {"cell": {"a": 10.109, "b": 2.833, "c": 5.633, "beta": 105.68}, "sites": [["Ru", "4i", 0.0279, 0, 0.2722], ["Ru", "4i", 0.3087, 0, 0.3524], ["Si", "4i", 0.3549, 0, 0.9563]], "relaxed_in": "r²SCAN", "starting_structure": "a calculated one from the Alexandria database", "slab": {"atoms": 18, "thickness_A": 14.6, "surface_cell": {"a": 2.83, "b": 5.63, "gamma": 90.0}}}, "ground_state": {"method": "r²SCAN", "program": "dft", "energy_above_hull_meV_per_atom": 61, "magnetic_order": "none"}, "notes_on_the_results": {"notes": ["Another cut of this face gives 2.8 J/m².", "The remaining notes are on the crystal's structure and ground state.", "Another structure of this formula, one from the Materials Project in space group Pnma, lies 22 meV per atom below the crystal."]}, "run_times": {"this_property": ["The learned potential PET-OMat, first guess at the structure, which DFT may not use (6 atoms): 12 s on 4 vCPUs (AMD EPYC).", "The learned potential PET-OMat, screening and relaxations of candidate slabs, 3 runs (at most 112 atoms): from 31 s (1 face) to 2.0 min (14 faces) on 16 vCPUs (AMD EPYC), summing to 3.0 min.", "r²SCAN relaxation in a fixed cell, 4 runs (cell with vacuum): from 14 s (18 atoms, 91 k-points, 6 steps) to 80 s (24 atoms, 78 k-points, 6 steps) on 16 vCPUs, summing to 2.4 min.", "r²SCAN single point, 7 runs: from 12 s (6 atoms, 2,800 k-points) to 2.2 min (24 atoms, 180 k-points, cell with vacuum) on 16 vCPUs, summing to 5.4 min.", "Together these used 2.9 vCPU-hours.", "These runs were for 4 cuts of its faces together."]}}